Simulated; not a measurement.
{"formula": "Ca2Au2Al6Si3", "space_group": "I4mm", "property": "plasma frequency and Fermi velocity", "method": {"name": "r²SCAN", "program": "The DFT code and BoltzTraP2 26.3.1", "known_error": "In our tests on 28 metals, its plasma frequencies missed the measured ones by 13% in the median and were mostly too high, most of all in the magnets Fe and FeSn, at 1.7 and 2.6 times the measured."}, "notes": ["BoltzTraP2 interpolated the bands from 572 irreducible k-points. The sums over the Fermi surface are at 300 K, without spin–orbit coupling. The plasma frequency is Drude's, unscreened. All electrons are taken to have one mean free path λ, which isn't calculated. Correlations that make electrons heavier are left out."], "values": {"plasma_frequency_eV": 3.84, "rms_fermi_velocity_1e5_m_per_s": 6.24, "resistivity_times_mean_free_path_1e-16_ohm_m2": 22.9, "lowest_plasma_frequency_eV": 1.55, "highest_plasma_frequency_eV": 4.57, "resistivity_times_mean_free_path_along_best_axis_1e-16_ohm_m2": 16.7, "resistivity_times_mean_free_path_along_worst_axis_1e-16_ohm_m2": 91.7}, "structure": {"cell": {"a": 4.237, "c": 27.371}, "sites": [["Ca", "2a", 0, 0, 0], ["Ca", "2a", 0, 0, 0.2987], ["Au", "2a", 0, 0, 0.1449], ["Au", "2a", 0, 0, 0.7559], ["Al", "4b", 0, 0.5, 0.0936], ["Al", "4b", 0, 0.5, 0.2018], ["Al", "4b", 0, 0.5, 0.3982], ["Si", "2a", 0, 0, 0.4506], ["Si", "2a", 0, 0, 0.5387], ["Si", "2a", 0, 0, 0.8461]], "relaxed_in": "r²SCAN", "starting_structure": "a calculated one, made by putting other elements into a structure from the Materials Project or the Crystallography Open Database and relaxing it with the learned potential PET-OMat"}, "ground_state": {"method": "r²SCAN", "program": "dft", "energy_above_hull_meV_per_atom": 57, "magnetic_order": "none"}, "notes_on_the_results": {"notes": ["The plasma frequency is 4.57 eV in the ab plane and 1.55 along c, with a root mean square of 3.84. On their own k-mesh, these sums have 0.27 states per eV and atom at the Fermi level.", "The resistivity times λ is 16.7 × 10⁻¹⁶ Ω m² in the ab plane and 91.7 along c, with a harmonic mean of 22.9."]}, "run_times": {"this_property": ["r²SCAN single point with band energies (13 atoms, 243 k-points, bands at 40 k-points): 27 s on 4 vCPUs (AMD EPYC).", "r²SCAN single point with band energies, 6 runs (13 atoms, 243 k-points): from 12 s (bands at 218 k-points) to 23 s (bands at 572 k-points) on 16 vCPUs (AMD EPYC), summing to 1.8 min.", "BoltzTraP2, band interpolation and Boltzmann transport, 4 runs (13 atoms): from 5 s (5 bands, 40 irreducible k-points) to 7 s (6 bands, 572 irreducible k-points) on 4 vCPUs (AMD EPYC), summing to 23 s.", "Together these used 32 vCPU-minutes."]}}